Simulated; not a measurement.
{"formula": "Ra2SrSe3", "space_group": "P-3m1", "property": "point defect", "of": {"defect": "Sr vacancy"}, "method": {"name": "r²SCAN+rVV10 supercell at one k-point, searched from several starting structures in PBEsol, corrected for its size, and set against HSE06's band edges", "program": "VASP 6.6.1, with our DFT code for the band edges and the permittivity, and pydefect 0.10.1 for the correction", "known_error": "This sort of defect wasn't checked systematically, but donors' levels deeper than 0.1 eV were 0.4 eV from measured ones on average, and anion vacancies' 0.6 eV, and localised holes were up to 0.8 eV too deep; formation energies were 0.5 eV off for Schottky and Frenkel pairs, nearly all in halides, and a like calculation of neutral oxygen vacancies was 0.8 eV off."}, "notes": ["Charges from +4 to −2 were calculated, in a supercell of 54 atoms whose images lie 14.0 Å apart. There, at one mean-value k-point, away from Γ, VASP relaxed 45 defect structures with PBEsol, and then, with r²SCAN+rVV10, the best at each charge that the defect held. A relaxation stops, often at its first step in the second functional, once it is predicted to gain under 4 meV more in the first or 8 meV in the second, and that gain is counted. One that runs out of steps may have up to 50 meV left. The size correction (after Kumagai and Oba) uses a static permittivity of 11.4 to 11.6 by axis.", "At a charge of 0 or above, the vacancy's holes can bond the anions around it in many ways. So further starting structures brought those anions together, or moved one towards the empty site. The most promising new structures, if any, were also relaxed in r²SCAN+rVV10, and count where it finds them clearly lower. A still lower one isn't ruled out.", "The remaining notes are on the crystal's structure and ground state.", "Nearly all the compounds of Ra from which the hull is built are copies of like elements' compounds, so a missing competing phase is likelier than usual.", "The gap in r²SCAN+rVV10 is typically 20 to 30% too narrow, by our tests.", "With spin–orbit coupling a gap in r²SCAN+rVV10 is usually too narrow, so it needn't be nearer the real one than the gap without."], "caution": "Some of these results are doubtful; see the notes after them.", "structure": {"cell": {"a": 4.67, "c": 11.512}, "sites": [["Ra", "2d", "1/3", "2/3", 0.3243], ["Sr", "1a", 0, 0, 0], ["Se", "1b", 0, 0, 0.5], ["Se", "2d", "1/3", "2/3", 0.8514]], "relaxed_in": "r²SCAN+rVV10", "starting_structure": "a guess, made by putting other elements into another crystal's structure, with its cell estimated from like compounds, by learned potentials and a fit to DFT's volumes"}, "values": {"host_band_gap_eV": 2.96, "stable_charges": null, "transition_levels": [{"charges": "0/-1", "above_valence_band_eV": null, "below_conduction_band_eV": null}, {"charges": "-1/-2", "above_valence_band_eV": 1.1, "below_conduction_band_eV": 1.86, "kind": "hole localised at the defect"}], "formation_energy_with_fermi_level_at_valence_band_top_eV": {"+2": 1.75, "0": null, "-1": 3.4, "-2": 4.5}, "formation_energy_with_fermi_level_in_mid_gap_eV": 1.54, "growth_for_these_energies": {"favours_the_defect": "most", "chemical_potentials_from_elements_at_0_K_eV": {"Sr": -4.59}, "in_equilibrium_with": ["the phases into which the crystal would decompose, in its place", "solid RaSe (structure by analogy)", "solid SrSe from the Materials Project", "solid RaSe₃ (structure by analogy)"]}, "opposite_growth": {"chemical_potentials_from_elements_at_0_K_eV": {"Sr": -0.27}, "in_equilibrium_with": ["the phases into which the crystal would decompose, in its place", "elemental Ra", "solid RaSe (structure by analogy)", "solid SrSe from the Materials Project"], "adds_to_formation_energy_eV": 4.32}, "unpaired_electrons": {"-1": 1, "-2": 0}, "capture_of_a_carrier": {"charge_before": -1, "captures": "electron", "zero_phonon_line_eV": 1.86, "relaxation_energy_eV": 0.47, "mean_phonon_energy_meV": 15, "huang_rhys_factor": 31.4, "classical_barrier_to_nonradiative_capture_eV": 1.03, "emission_peak_if_radiative_eV": 1.39, "emission_width_at_300_K_eV": 0.37}}, "ground_state": {"method": "r²SCAN+rVV10", "program": "our DFT code", "energy_above_hull_meV_per_atom": 22, "magnetic_order": "none"}, "notes_on_the_results": {"notes": ["Aligned by the mean electrostatic potential, HSE06's valence-band top lies 0.33 eV below r²SCAN+rVV10's, and its conduction-band bottom 0.17 eV above r²SCAN+rVV10's, whose gap is 2.46 eV with the supercell's settings. These values leave out spin–orbit coupling, which narrows the ground state's gap by 0.14 eV. Unless it is said below, a deep level stays put while those edges move, so its depth changes by that edge's shift.", "The level (0/−1) isn't given: a further hole may well be held like the one before it, but this method can't show how deeply. At the level (−1/−2) the hole is localised on a single Se (one with 3 Ra and 2 Sr neighbours). Its energy is taken from the orbital that it empties, in the distorted cell with that orbital filled, since r²SCAN would spread it out, and moves with the valence-band top from r²SCAN to HSE06.", "At a charge of −2, its 6 nearest Se (at first 3.19 Å away) move about 0.2 Å outwards. At a charge of +2, one Se atom nearby moves 2.9 Å, into the empty site, and then has 2 Se at 2.42 Å. At a charge of −1 the defect has the localised hole. 72% of its orbital is on one Se. The Se's 2 bonds to Sr, of 3.14 Å, lengthen by 0.10 Å, and its 3 bonds to Ra, of 3.25 to 3.32 Å, lengthen by between 0.11 and 0.17 Å.", "At a charge of +4 it or the atoms near it can rearrange, but the best such structure that was found misses being stable by 0.17 eV where it comes nearest: one Se atom nearby moves 3.6 Å, into the empty site, and then has 3 Se at 2.42 to 2.55 Å.", "These energies put the crystal 22 meV per atom above its competing phases of other formulas, which is within the functional's error, so it is taken as level with them, which narrows the chemical potentials' range or fixes them.", "At a charge of −1 the defect can capture an electron from the conduction-band bottom, which frees 1.86 eV. The atoms then move, by 3.8 amu^½ Å in mass-weighted distance, and give 0.47 eV to phonons, so the emission peaks at 1.39 eV. Of that relaxation, 0.19 eV is the correction for the cell's size, mostly for the ions' polarisation beyond it. The motion and its forces are only those within the cell. By the forces that set off that motion, the phonons' mean energy is 15 meV, and so the Huang–Rhys factor is 31. That makes the band 0.20 eV wide at half its height in the cold, and 0.37 eV at 300 K. The two states' parabolas cross 1.0 eV up, which is the classical barrier to capture without light. Any error in HSE06's gap passes into these energies. Stiff modes rule the phonons' mean energy, so the Huang–Rhys factor is a lower bound. In our tests in GaN, this method's emission peaks were 0.15 to 0.9 eV too low.", "These further numbers aren't settled. A state at a charge of 0 isn't counted, since this method can't put a further, loosely held hole on the same footing as the trapped first one. If it is counted, then by r²SCAN+rVV10's own states, at +4, +3, +2, +1, 0, −1 and −2, without the trapped one, the metastable (0/−1) lies 0.51 eV above the valence-band top, and (+2/−1) lies 0.63 eV above the valence-band top.", "Whether a charge more positive than 0 is stable isn't known, since that turns on an energy that this method can't give.", "These numbers aren't settled, and are only for information. The charges that came out stable are +2, −1 and −2. With the Fermi level at the valence-band top, the formation energy came out at 1.93 eV at a charge of +4, 1.81 eV at +3, 2.73 eV at +1 and 3.33 eV or less at 0. A bound isn't a run's energy, but that of the next charge with a weakly bound carrier added. Counted from the valence-band top, the runs put the level (+2/−1) at 0.55 eV.", "With the Fermi level less than 0.71 eV below the conduction-band bottom its energy is below zero, so it would form until it had pushed the Fermi level back.", "Only the nearest neighbours are listed, so longer bonds may be left out. HSE06 often makes so wide a gap too narrow, by a few tenths of an eV or, in the widest, by over 2 eV, so levels may lie further from one edge or both than is given, and one just inside the true gap may be missed. The edges' error also passes into the formation energies of charged states, and of those with a shallow or localised carrier."]}, "run_times": {"this_property": ["Our DFT code, r²SCAN single point, 2 runs (6 atoms): 9 s (50 k-points) and 15 s (243 k-points) on 4 vCPUs (Intel Xeon).", "Our DFT code, r²SCAN single point with band energies, 3 runs (6 atoms): from 8 s (72 k-points, bands at 4 k-points) to 17 s (50 k-points, bands at 52 k-points) on 4 vCPUs (Intel Xeon), summing to 38 s.", "Our DFT code, HSE06 single point with band energies (6 atoms, 50 k-points, bands at 1 k-point): 1.7 min on 16 vCPUs (Intel Xeon).", "Our DFT code, r²SCAN DFPT Γ-point phonons, permittivity and Born charges with their ground state (6 atoms, 72 k-points, 72-point k-mesh for the field's response in a reduced basis, 400-point k-mesh for the sum of the electric susceptibility): 3.1 min on 16 vCPUs (Intel Xeon).", "pydefect, finite-size charge corrections, 54 runs: 2 to 3 s each on 4 vCPUs, summing to 2.0 min.", "Its runs, timed or not, include those on the perfect crystal, and any on an element, but not those behind its hull of competing phases."]}}